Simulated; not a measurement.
{"series": "Core levels after a step on amorphous SiO₂ with 4.1 OH per nm²: SiH₂L₂ binds at O–H and loses L as HL", "what_changes": "the ligand L", "about": "These values are gathered from the members' own records, and the series may have further members that aren't given here. A pair of members is compared in the methods that have both. The methods disagree on it if two put it in opposite orders, each by more than any stated margin, and it's otherwise too close to tell if one is within that margin. Signs are counted likewise. A percentage is null where the mean size is within the margin. Agreement between methods doesn't show that they're right.", "quantities": [{"quantity": "Si 2p3/2 binding energy from the clean face's vacuum level, in eV", "methods_and_checks": ["Plane-wave PAW DFT in VASP 6.6.1, as the difference of total energies with and without a core hole, corrected on a surface for the hole's periodic images. Each functional takes the same structure, which r²SCAN+rVV10 in our DFT code relaxed, mostly from a learned potential's proposal. Each element's binding energies are tied to one measured line, so the functionals' agreement on their size shows little, and it's their changes between members that test them. The runs have a frozen core, and on our test molecules r²SCAN's 2p shifts of Al, Si, P and S were on average 6 to 7% larger than all-electron PySCF's, by up to 0.6 eV, and some metals' were off by as large a share or more. A small shift whose initial- and final-state parts nearly cancel can be off by a larger one. A member with unlike atoms of an element gives the sort that its note names. Unless the quantity names an element, that atom can be of another element from one member to the next, as the one that binds comes first. Outside metals each face has its own zero, its vacuum level, so a change of binding energy between faces includes that of their potentials, and spectra wouldn't show it as it stands. Members can differ in their site and coverage, and their own records have the known errors."], "members": [{"member": "I", "note": "2p3/2 of Si in H2ISi, bonded to 2 H and I, and to O of the surface; its sort is unchecked against measurements", "r²SCAN": 107.98, "HSE06": 108.02, "PBEsol": 107.84}, {"member": "NEt₂", "note": "2p3/2 of Si in C4H12NSi, bonded to 2 H and N, and to O of the surface; its sort is unchecked against measurements", "r²SCAN": 107.44, "HSE06": 107.48, "PBEsol": 107.32}, {"member": "NHtBu", "note": "2p3/2 of Si in C4H12NSi, bonded to 2 H and N, and to O of the surface; its sort is unchecked against measurements", "r²SCAN": 107.46, "HSE06": 107.49, "PBEsol": 107.34}], "agreement": {"margin": 0.1, "all methods": {"on_each_member's_sign": {"agree": 3, "disagree": 0}, "on_each_pair's_order": {"agree": 2, "disagree": 0, "too_close_to_tell": 1}}, "HSE06 against r²SCAN": {"on_each_member's_sign": {"agree": 3, "disagree": 0}, "on_each_pair's_order": {"agree": 2, "disagree": 0, "too_close_to_tell": 1}, "mean_difference": 0.0367, "mean_absolute_difference_as_percent_of_the_mean_size": 0.0, "mean_absolute_difference_in_changes_between_members_as_percent_of_their_mean_size": 1.9}, "PBEsol against r²SCAN": {"on_each_member's_sign": {"agree": 3, "disagree": 0}, "on_each_pair's_order": {"agree": 2, "disagree": 0, "too_close_to_tell": 1}, "mean_difference": -0.127, "mean_absolute_difference_as_percent_of_the_mean_size": 0.1, "mean_absolute_difference_in_changes_between_members_as_percent_of_their_mean_size": 3.7}}}, {"quantity": "shift from the substrate's own line, of a surface atom that the species has changed, in eV", "methods_and_checks": ["Plane-wave PAW DFT in VASP 6.6.1, as the difference of total energies with and without a core hole, corrected on a surface for the hole's periodic images. Each functional takes the same structure, which r²SCAN+rVV10 in our DFT code relaxed, mostly from a learned potential's proposal. Each element's binding energies are tied to one measured line, so the functionals' agreement on their size shows little, and it's their changes between members that test them. The runs have a frozen core, and on our test molecules r²SCAN's 2p shifts of Al, Si, P and S were on average 6 to 7% larger than all-electron PySCF's, by up to 0.6 eV, and some metals' were off by as large a share or more. A small shift whose initial- and final-state parts nearly cancel can be off by a larger one. A member with unlike atoms of an element gives the sort that its note names. Unless the quantity names an element, that atom can be of another element from one member to the next, as the one that binds comes first. Outside metals each face has its own zero, its vacuum level, so a change of binding energy between faces includes that of their potentials, and spectra wouldn't show it as it stands. Members can differ in their site and coverage, and their own records have the known errors."], "members": [{"member": "I", "note": "1s of surface O bonded to Si, and to Si of the species; its sort is unchecked against measurements", "r²SCAN": 0.08, "HSE06": 0.07, "PBEsol": 0.11}, {"member": "NEt₂", "note": "1s of surface O bonded to Si, and to Si of the species; its sort is unchecked against measurements", "r²SCAN": -0.08, "HSE06": -0.09, "PBEsol": -0.04}, {"member": "NHtBu", "note": "1s of surface O bonded to Si, and to Si of the species; its sort is unchecked against measurements", "r²SCAN": -0.17, "HSE06": -0.17, "PBEsol": -0.13}], "agreement": {"margin": 0.1, "all methods": {"on_each_member's_sign": {"agree": 1, "disagree": 0, "too_close_to_tell": 2}, "on_each_pair's_order": {"agree": 2, "disagree": 0, "too_close_to_tell": 1}}, "HSE06 against r²SCAN": {"on_each_member's_sign": {"agree": 1, "disagree": 0, "too_close_to_tell": 2}, "on_each_pair's_order": {"agree": 2, "disagree": 0, "too_close_to_tell": 1}, "mean_difference": -0.00667, "mean_absolute_difference_as_percent_of_the_mean_size": 6.1, "mean_absolute_difference_in_changes_between_members_as_percent_of_their_mean_size": 4.0}, "PBEsol against r²SCAN": {"on_each_member's_sign": {"agree": 1, "disagree": 0, "too_close_to_tell": 2}, "on_each_pair's_order": {"agree": 2, "disagree": 0, "too_close_to_tell": 1}, "mean_difference": 0.0367, "mean_absolute_difference_as_percent_of_the_mean_size": 33.3, "mean_absolute_difference_in_changes_between_members_as_percent_of_their_mean_size": 4.0}}}, {"quantity": "N 1s binding energy from the clean face's vacuum level, in eV", "methods_and_checks": ["Plane-wave PAW DFT in VASP 6.6.1, as the difference of total energies with and without a core hole, corrected on a surface for the hole's periodic images. Each functional takes the same structure, which r²SCAN+rVV10 in our DFT code relaxed, mostly from a learned potential's proposal. Each element's binding energies are tied to one measured line, so the functionals' agreement on their size shows little, and it's their changes between members that test them. The runs have a frozen core, and on our test molecules r²SCAN's 2p shifts of Al, Si, P and S were on average 6 to 7% larger than all-electron PySCF's, by up to 0.6 eV, and some metals' were off by as large a share or more. A small shift whose initial- and final-state parts nearly cancel can be off by a larger one. A member with unlike atoms of an element gives the sort that its note names. Unless the quantity names an element, that atom can be of another element from one member to the next, as the one that binds comes first. Outside metals each face has its own zero, its vacuum level, so a change of binding energy between faces includes that of their potentials, and spectra wouldn't show it as it stands. Members can differ in their site and coverage, and their own records have the known errors."], "members": [{"member": "NEt₂", "note": "1s of N in C4H12NSi, bonded to 2 C and Si; its sort is unchecked against measurements", "r²SCAN": 404.36, "HSE06": 404.42, "PBEsol": 404.49}, {"member": "NHtBu", "note": "1s of N in C4H12NSi, bonded to H, C and Si; its sort is unchecked against measurements", "r²SCAN": 404.27, "HSE06": 404.29, "PBEsol": 404.34}], "agreement": {"margin": 0.1, "all methods": {"on_each_member's_sign": {"agree": 2, "disagree": 0}, "on_each_pair's_order": {"agree": 0, "disagree": 0, "too_close_to_tell": 1}}, "HSE06 against r²SCAN": {"on_each_member's_sign": {"agree": 2, "disagree": 0}, "on_each_pair's_order": {"agree": 0, "disagree": 0, "too_close_to_tell": 1}, "mean_difference": 0.04, "mean_absolute_difference_as_percent_of_the_mean_size": 0.0, "mean_absolute_difference_in_changes_between_members_as_percent_of_their_mean_size": null}, "PBEsol against r²SCAN": {"on_each_member's_sign": {"agree": 2, "disagree": 0}, "on_each_pair's_order": {"agree": 0, "disagree": 0, "too_close_to_tell": 1}, "mean_difference": 0.1, "mean_absolute_difference_as_percent_of_the_mean_size": 0.0, "mean_absolute_difference_in_changes_between_members_as_percent_of_their_mean_size": null}}}, {"quantity": "C 1s binding energy from the clean face's vacuum level, in eV", "methods_and_checks": ["Plane-wave PAW DFT in VASP 6.6.1, as the difference of total energies with and without a core hole, corrected on a surface for the hole's periodic images. Each functional takes the same structure, which r²SCAN+rVV10 in our DFT code relaxed, mostly from a learned potential's proposal. Each element's binding energies are tied to one measured line, so the functionals' agreement on their size shows little, and it's their changes between members that test them. The runs have a frozen core, and on our test molecules r²SCAN's 2p shifts of Al, Si, P and S were on average 6 to 7% larger than all-electron PySCF's, by up to 0.6 eV, and some metals' were off by as large a share or more. A small shift whose initial- and final-state parts nearly cancel can be off by a larger one. A member with unlike atoms of an element gives the sort that its note names. Unless the quantity names an element, that atom can be of another element from one member to the next, as the one that binds comes first. Outside metals each face has its own zero, its vacuum level, so a change of binding energy between faces includes that of their potentials, and spectra wouldn't show it as it stands. Members can differ in their site and coverage, and their own records have the known errors."], "members": [{"member": "NEt₂", "note": "1s of C in C4H12NSi, bonded to 2 H, N and C; its sort is unchecked against measurements", "r²SCAN": 291.14, "HSE06": 291.18, "PBEsol": 291.11}, {"member": "NHtBu", "note": "1s of C in C4H12NSi, bonded to N and 3 C; its sort is unchecked against measurements", "r²SCAN": 291.58, "HSE06": 291.65, "PBEsol": 291.65}], "agreement": {"margin": 0.1, "all methods": {"on_each_member's_sign": {"agree": 2, "disagree": 0}, "on_each_pair's_order": {"agree": 1, "disagree": 0}}, "HSE06 against r²SCAN": {"on_each_member's_sign": {"agree": 2, "disagree": 0}, "on_each_pair's_order": {"agree": 1, "disagree": 0}, "mean_difference": 0.055, "mean_absolute_difference_as_percent_of_the_mean_size": 0.0, "mean_absolute_difference_in_changes_between_members_as_percent_of_their_mean_size": 6.8}, "PBEsol against r²SCAN": {"on_each_member's_sign": {"agree": 2, "disagree": 0}, "on_each_pair's_order": {"agree": 1, "disagree": 0}, "mean_difference": 0.02, "mean_absolute_difference_as_percent_of_the_mean_size": 0.0, "mean_absolute_difference_in_changes_between_members_as_percent_of_their_mean_size": 22.7}}}]}